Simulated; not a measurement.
{"formula": "FeCo4", "space_group": "I4/m", "property": "optical response and colour of a metal", "method": {"name": "r²SCAN", "program": "dft", "known_error": "In our tests on 21 metals, its reflectance near 633 nm missed the measured one by 4 percentage points in the median, but by 19 to 28 in copper, TiN and AuAl₂, and in an earlier test by 38 in VN."}, "notes": ["The spectrum is that of independent particles, without local fields or spin–orbit coupling. The free electrons' damping isn't calculated, but taken as 0.1 eV. The transitions between bands are smeared by 0.1 eV, and their lifetimes, which would smooth peaks and dips, are left out.", "A reflectance is a flat surface's at normal incidence, and the colour is that of its mirror reflection in daylight. They and ε are means over polarisations. The film is free-standing and has that mean ε, and the sunlight is AM1.5G. The sphere is far smaller than the wavelength, and a value for a range is a mean over photon energy. The dip is the lowest clear local minimum from 390 to 750 nm, and its place is only rough.", "These are the figures of the magnetic order that is given, and can change much with that order. The plasma energy and colour can be far off if the moments are false.", "The lowest plasmon is taken as the first energy at which ε₁ rises through zero with an ε₂ under 2, or under 5 if that zero is sharp. The strongest peak of energy loss can lie far higher. Over 8 eV ε₁ often grazes zero, so the plasmon can be many eV wide, and another zero could have counted. Its energy hasn't been tested against measurement.", "The remaining notes are on the crystal's structure and ground state.", "r²SCAN puts the magnetic metals Cr, Fe and Co too low in energy beside many of their compounds, so one that has been made can seem unstable, most of all where that element is among its competing phases.", "r²SCAN can give a metal moments that are too large, or that the real one lacks, and can choose the wrong order."], "values": {"unscreened_plasma_energy_of_free_electrons_eV": 7.57, "least_unscreened_plasma_energy_over_polarisations_eV": 7.49, "polarisation_of_plasmon_and_onset": "none, as they are those of the mean ε", "lowest_plasmon_eV": 15.81, "interband_onset_eV": null, "reflectance_percent": {"450 nm": 53, "550 nm": 47, "633 nm": 49, "650 nm": 51}, "permittivity_at_633_nm": {"ε1": -2.1, "ε2": 12}, "dip_in_reflectance": {"wavelength_nm": 570, "reflectance_percent": 46}, "interband_ε2": {"0.5 eV": 68, "0.75 eV": 27, "1 eV": 16, "1.25 eV": 8.3, "1.5 eV": 8.2, "2 eV": 12, "3 eV": 19, "5 eV": 4.4}, "plasmonic_quality_−ε1/ε2_at_633_nm": 0.18, "colour_CIELAB": {"L*": 75, "a*": 1, "b*": -5, "C*": 5}, "sunlight_absorbed_by_an_opaque_piece_percent": 31, "daylight_through_a_10_nm_film_percent": 29, "width_of_hyperbolic_range_eV": 0.0, "absorption_of_a_small_sphere_in_water_um2_per_um3": {"400 to 700 nm": 15, "700 to 1350 nm": 5.0}, "mean_interband_ε2_from_800_to_2500_nm": 21}, "structure": {"cell": {"a": 6.297, "c": 2.809}, "sites": [["Fe", "2a", 0, 0, 0], ["Co", "8h", 0.2009, 0.3992, 0]], "relaxed_in": "r²SCAN", "starting_structure": "a calculated one from the Alexandria database"}, "ground_state": {"method": "r²SCAN", "program": "dft", "energy_above_hull_meV_per_atom": 7, "magnetic_order": "ferromagnetic"}, "notes_on_the_results": {"notes": ["The free electrons' plasma energy is 7.57 eV (7.5 across c and 7.7 along c). The mean ε₁ first rises through zero at 2.08 eV, but with an ε₂ of 13 that is too damped to count as a plasmon. The lowest zero that is sharp, or has little loss, is the plasmon at 15.81 eV.", "Up to 8 eV, the mean ε₂ of the transitions between bands has local peaks of 19 at 2.9 eV and 7.7 at 7.2 eV. It is already over 1 at 0.3 eV, the lowest energy that is looked at, so no onset is given. A clear window, in which it stays under 1 just above the plasmon, is looked for only where the plasmon lies under 5 eV.", "Between 0.5 and 5 eV, a small sphere of it in water absorbs with its most prominent peak at 1.90 eV, where its cross-section for each volume is 17 μm² per μm³ and ε is −3.5 + 11i for the polarisation that absorbs most. By 5 eV that cross-section has risen further, to 110. The sphere's plasmon needs ε₁ near −3.5 and a small ε₂.", "From 2.46 eV to 2.76 eV, ε₁ is negative for one polarisation and positive for another, and that is the widest of several such stretches. But to count as hyperbolic it has to be larger in size than ε₂ in both, and no such range is 0.05 eV wide. Within that stretch it comes nearest at 2.56 eV, where ε is 1.4 + 18i across c and −0.72 + 18i along c."]}, "run_times": {"this_property": ["r²SCAN single point with independent-particle optics (5 atoms, 1,536 k-points, 44 empty bands, spin-polarised): 16 min on 4 vCPUs (AMD EPYC)."]}}